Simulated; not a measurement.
{"formula": "NbFe2", "space_group": "P6_3/mmc", "property": "relaxed structure and ground state", "method": {"name": "PBE", "program": "VASP 6.6.1", "in_general": "The crystal is relaxed with density functional theory in VASP, a plane-wave PAW code, using PBE, a GGA functional, with spin. DFT starts from a learned potential's guess (PET-MAD or PET-OMat) where that lies near the starting structure, and from the starting structure too where the guess goes far. A few collinear magnetic orders are tried wherever a moment survives, and the relaxation keeps the starting symmetry unless such an order lowers it. All this is at 0 K, for perfectly ordered crystals, without zero-point energy, spin–orbit coupling, a Hubbard U or long-range dispersion forces. VASP gives the energies, forces and stresses, and our own optimiser moves the atoms and the cell, with the stress corrected for the finite cutoff."}, "caution": "Some of these results are doubtful; see the notes after them.", "structure": {"cell": {"a": 4.789, "c": 7.892}, "sites": [["Nb", "4f", "1/3", "2/3", 0.0634], ["Fe", "2a", 0, 0, 0], ["Fe", "6h", 0.8307, 0.6614, 0.25]], "relaxed_in": "PBE", "starting_structure": "a calculated one from the Materials Project", "before_relaxation": {"space_group": "P6_3/mmc", "cell": {"a": 4.777, "c": 8.078}, "sites": [["Nb", "4f", "1/3", "2/3", 0.0669], ["Fe", "2a", 0, 0, 0], ["Fe", "6h", 0.8297, 0.6594, 0.25]]}}, "values": {"volume_Å3_per_atom": 13.06, "density_g_per_cm3": 8.67, "formation_energy_eV_per_atom": -0.155, "band_gap_eV": 0.0, "magnetic_order": "ferrimagnetic", "net_spin_moment_μB_per_formula_unit": 0.92, "largest_atomic_spin_moment_μB": 1.59}, "notes_on_the_results": {"notes": ["Relaxed NbFe₂: space group P6_3/mmc, 12 atoms in the primitive cell, 13.06 Å³ per atom, 8.67 g/cm³", "Neighbours: Nb has 12 Fe (9 at 2.81 and 3 at 2.82 Å) and 4 Nb at 2.94 Å. Fe1 has 6 Fe at 2.42 Å and 6 Nb at 2.81 Å [icosahedron]. Fe2 has 6 Fe (2 at 2.36, 2 at 2.42 and 2 at 2.43 Å) and 6 Nb (4 at 2.81 and 2 at 2.82 Å) [icosahedron].", "Formation energy: −0.155 eV per atom, from bcc Nb (space group Im-3m) and ferromagnetic bcc Fe (space group Im-3m).", "Magnetism: undecided, since the lowest states are too close to rank with confidence. One has a net moment of 0.4 μB per formula unit, and the results here are for another, which is ferrimagnetic, with a net moment of 0.92 μB per formula unit (μ₀M = 0.275 T). Spins are parallel out to 2.36 Å, and opposed in half of the Fe1–Fe2 pairs at 2.42 Å and in none of the Fe2–Fe2 pairs at 2.43 Å. The moments within atomic spheres, whose radii are about 0.4 of each atom's shortest bond and so grow with it, are Nb 0.04 and −0.13; Fe1 1.39; Fe2 1.59 and −1.19 μB.", "This is the lowest state found from 29 collinear starts (one more did not converge). On the structure relaxed from parallel spins, rougher runs with fewer k-points give the states these energies in meV per Fe, by the share of pairs that are opposed: none of Fe2–Fe2 at 2.32 Å, all of Fe1–Fe2 at 2.42 Å, none of Fe2–Fe2 at 2.44 Å and none of Fe1–Fe1 at 3.94 Å (0.9 to 1.5 μB on Fe), 0; this order (none of Fe2–Fe2 at 2.32 Å, half of Fe1–Fe2 at 2.42 Å, none of Fe2–Fe2 at 2.44 Å and none of Fe1–Fe1 at 3.94 Å), +4.4; none of Fe2–Fe2 at 2.32 Å, half of Fe1–Fe2 at 2.42 Å, none of Fe2–Fe2 at 2.44 Å and all of Fe1–Fe1 at 3.94 Å, +6.4. With each relaxed and with the full k-points, this state lies 1.7 meV per Fe below the state that parallel spins led to. The order that is lowest in the list ends 1.7 meV per Fe above this one. Some spins of a parallel start turned over by themselves, so there is no relaxed parallel state to compare with. One of the rougher runs did end with its spins parallel, at +18.8 on the list's scale. The list leaves out further states, from +15.0 up.", "This order shifts atoms by up to 0.03 Å, which is averaged out in the structure above.", "Band gap (PBE): none, so it is a metal. The density of states at the Fermi level, averaged over about 0.1 eV, is 1.26 per eV per atom. Its spin polarisation is 5%, in favour of the majority spin."]}, "run_times": {"this_calculation": ["VASP, PBE single point, 36 runs (12 atoms): from 2.0 min (196 k-points, light settings) to 58 min (196 k-points, spin-polarised, light settings) on 16 vCPUs, summing to 6.3 h.", "VASP, PBE single point, 4 runs (24 atoms, spin-polarised): from 18 min to 88 min (both of those: 96 k-points, light settings) on 32 vCPUs, summing to 2.6 h.", "The learned potential PET-OMat, finite-difference Hessian to precondition DFT's relaxation, 8 runs: from 10 s (12 atoms) to 13 s (24 atoms) on 4 vCPUs (AMD EPYC), summing to 86 s.", "VASP, PBE relaxation, 6 runs (12 atoms, spin-polarised): from 13 min (196 k-points, 3 steps) to 91 min (144 k-points, 7 steps) on 16 vCPUs (AMD EPYC), summing to 5.8 h.", "VASP, PBE relaxation, 2 runs (24 atoms, spin-polarised): 2.4 h (160 k-points, 6 steps) and 2.8 h (60 k-points, 11 steps) on 32 vCPUs (AMD EPYC).", "VASP, PBE single point, with its SCF unconverged, 2 runs (24 atoms, 96 k-points, spin-polarised, light settings): 88 min to 1.8 h each on 32 vCPUs (AMD EPYC).", "VASP, check of an input that wasn't run, unfinished: 2 s on 32 vCPUs (AMD EPYC).", "VASP, PBE single point with band energies (12 atoms, 405 k-points, bands at 88 k-points, spin-polarised): 25 min on 16 vCPUs (AMD EPYC).", "Together these used 554 vCPU-hours."]}}